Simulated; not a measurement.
{"formula": "NbIr4Zn3", "space_group": "P4/mmm", "property": "optical response and colour of a metal", "method": {"name": "r²SCAN", "program": "dft", "known_error": "In our tests on 21 metals, its reflectance near 633 nm missed the measured one by 4 percentage points in the median, but by 19 to 28 in copper, TiN and AuAl₂, and in an earlier test by 38 in VN."}, "notes": ["The spectrum is that of independent particles, without local fields or spin–orbit coupling. The free electrons' damping isn't calculated, but taken as 0.1 eV. The transitions between bands are smeared by 0.1 eV, and their lifetimes, which would smooth peaks and dips, are left out.", "A reflectance is a flat surface's at normal incidence, and the colour is that of its mirror reflection in daylight. They and ε are means over polarisations. The film is free-standing and has that mean ε, and the sunlight is AM1.5G. The sphere is far smaller than the wavelength, and a value for a range is a mean over photon energy. The dip is the lowest clear local minimum from 390 to 750 nm, and its place is only rough.", "The lowest plasmon is taken as the first energy at which ε₁ rises through zero with an ε₂ under 2, or under 5 if that zero is sharp. The strongest peak of energy loss can lie far higher. Over 8 eV ε₁ often grazes zero, so the plasmon can be many eV wide, and another zero could have counted. Its energy hasn't been tested against measurement."], "structure": {"cell": {"a": 4.296, "c": 6.142}, "sites": [["Nb", "1a", 0, 0, 0], ["Ir", "4i", 0, 0.5, 0.2559], ["Zn", "1b", 0, 0, 0.5], ["Zn", "1c", 0.5, 0.5, 0], ["Zn", "1d", 0.5, 0.5, 0.5]], "relaxed_in": "r²SCAN", "starting_structure": "a calculated one from the Alexandria database"}, "values": {"unscreened_plasma_energy_of_free_electrons_eV": 4.64, "least_unscreened_plasma_energy_over_polarisations_eV": 4.42, "polarisation_of_plasmon_and_onset": "along c", "lowest_plasmon_eV": 16.84, "interband_onset_eV": null, "reflectance_percent": {"450 nm": 58, "550 nm": 51, "633 nm": 48, "650 nm": 48}, "permittivity_at_633_nm": {"ε1": 14, "ε2": 20}, "dip_in_reflectance": {"wavelength_nm": 670, "reflectance_percent": 48}, "interband_ε2": {"0.5 eV": 14, "0.75 eV": 17, "1 eV": 16, "1.25 eV": 19, "1.5 eV": 24, "2 eV": 20, "3 eV": 25, "5 eV": 11}, "colour_CIELAB": {"L*": 77, "a*": 0, "b*": -5, "C*": 5}, "sunlight_absorbed_by_an_opaque_piece_percent": 47, "daylight_through_a_10_nm_film_percent": 18, "width_of_hyperbolic_range_eV": 0.0, "absorption_of_a_small_sphere_in_water_um2_per_um3": {"400 to 700 nm": 8.0, "700 to 1350 nm": 4.6}, "mean_interband_ε2_from_800_to_2500_nm": 18}, "ground_state": {"method": "r²SCAN", "program": "dft", "energy_above_hull_meV_per_atom": 50, "magnetic_order": "none"}, "notes_on_the_results": {"notes": ["The free electrons' plasma energy is 4.64 eV (4.4 across c and 5.1 along c). The plasmon is given for light polarised along c, where the crystal conducts best. That polarisation's ε₁ first rises through zero at 1.05 eV, but with an ε₂ of 14 that is too damped to count as a plasmon. The lowest zero that is sharp, or has little loss, is the plasmon at 16.84 eV.", "Up to 8 eV, the mean ε₂ of the transitions between bands has local peaks of 24 at 1.5 eV and 31 at 2.6 eV. For light polarised along c, the ε₂ of the transitions between bands is already over 1 at 0.3 eV, the lowest energy that is looked at, so no onset is given. A clear window, in which it stays under 1 just above the plasmon, is looked for only where the plasmon lies under 5 eV.", "At 633 nm, depending on the polarisation, it reflects 49% across c and 47% along c, a contrast of 3 points by the unrounded values.", "Between 0.5 and 5 eV, a small sphere of it in water absorbs with its most prominent peak at 1.03 eV, where its cross-section for each volume is 4.8 μm² per μm³ and ε is −1.2 + 14i for the polarisation that absorbs most. By 5 eV that cross-section has risen further, to 48. The sphere's plasmon needs ε₁ near −3.5 and a small ε₂.", "From 0.77 eV to 1.04 eV, ε₁ is negative for one polarisation and positive for another, and that is the widest of several such stretches. But to count as hyperbolic it has to be larger in size than ε₂ in both, and no such range is 0.05 eV wide. Within that stretch it comes nearest at 0.94 eV, where ε is 9.0 + 19i across c and −7.3 + 16i along c."]}, "run_times": {"this_property": ["r²SCAN single point with independent-particle optics (8 atoms, 490 k-points, 245-point k-mesh for the optics, 120 bands, k·p interpolation between the k-points): 80 s on 4 vCPUs (Intel Xeon)."]}}